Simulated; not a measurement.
{"formula": "La2NiCu3", "space_group": "Pmm2", "property": "Bader charges", "method": {"name": "r²SCAN, with Bader's analysis of the density", "program": "our DFT code", "known_error": "In our tests on over 100 crystals, our DFT code's and VASP's mean charges of an element differed by 0.01 e in the median, and by about 0.3 e at most, in perchlorates, where our DFT code's match a calculation with all the electrons."}, "notes": ["A Bader charge is not an oxidation state: in a salt it's usually smaller, and in an alloy it also counts how the atoms share the space.", "Our own script averages the atoms' charges, and gives any maximum of the density on a bond between two like atoms of a non-metal or metalloid to those atoms.", "Electrons between the atoms, as in an electride, count as an atom's unless the density has a maximum there."], "structure": {"cell": {"a": 3.9, "b": 4.259, "c": 7.308}, "sites": [["La", "1a", 0, 0, 0], ["La", "1b", 0, 0.5, 0.4813], ["Ni", "1c", 0.5, 0, 0.3195], ["Cu", "1c", 0.5, 0, 0.6529], ["Cu", "1d", 0.5, 0.5, 0.158], ["Cu", "1d", 0.5, 0.5, 0.8221]], "relaxed_in": "r²SCAN", "starting_structure": "a calculated one from the Materials Project"}, "values": {"mean_charges_e": {"La": 1.42, "Ni": -0.82, "Cu": -0.67}, "mean_basin_volumes_Å3": {"La": 22.5, "Ni": 19.0, "Cu": 19.1}}, "ground_state": {"method": "r²SCAN", "program": "our DFT code", "energy_above_hull_meV_per_atom": 6, "magnetic_order": "none"}, "run_times": {"this_property": ["Our DFT code, r²SCAN single point with Bader charges (6 atoms, 720 k-points): 57 s on 4 vCPUs (AMD EPYC)."]}}